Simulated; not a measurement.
{"formula": "La2Sc2Ga2O", "space_group": "I4/mmm", "property": "Bader charges", "method": {"name": "r²SCAN, with Bader's analysis of the density", "program": "our DFT code", "known_error": "In our tests on over 100 crystals, our DFT code's and VASP's mean charges of an element differed by 0.01 e in the median, and by about 0.3 e at most, in perchlorates, where our DFT code's match a calculation with all the electrons."}, "notes": ["A Bader charge is not an oxidation state: in a salt it's usually smaller, and in an alloy it also counts how the atoms share the space.", "Our own script averages the atoms' charges, and gives any maximum of the density on a bond between two like atoms of a non-metal or metalloid to those atoms.", "Electrons between the atoms, as in an electride, count as an atom's unless the density has a maximum there."], "structure": {"cell": {"a": 4.393, "c": 16.34}, "sites": [["La", "4e", 0, 0, 0.1671], ["Sc", "4c", 0, 0.5, 0], ["Ga", "4e", 0, 0, 0.3788], ["O", "2a", 0, 0, 0]], "relaxed_in": "r²SCAN", "starting_structure": "a calculated one from the Alexandria database"}, "values": {"mean_charges_e": {"La": 1.32, "Sc": 1.49, "Ga": -2.06, "O": -1.51}, "mean_basin_volumes_Å3": {"La": 26.2, "Sc": 11.8, "Ga": 34.5, "O": 12.7}}, "ground_state": {"method": "r²SCAN", "program": "our DFT code", "energy_above_hull_meV_per_atom": 0, "magnetic_order": "none"}, "run_times": {"this_property": ["Our DFT code, r²SCAN single point with Bader charges (7 atoms, 576 k-points): 16 s on 4 vCPUs (AMD EPYC)."]}}